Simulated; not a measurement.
{"property": "binding energies and charge levels of a defect pair", "host": "wurtzite ZnO", "formula": "ZnO", "space_group": "P6_3mc", "defect": "Ag on a site of Zn next to Al on a site of Zn", "symbol": "Ag_Zn–Al_Zn", "method": "The defects' values and the gaps are calculated by DFT, and not measured. The main ones are the hybrid HSE06's, with PBE0's and r²SCAN's beside them where those were obtained. The program is the DFT code, a plane-wave PAW code, at 420 eV, with one mean-value k-point in each supercell. In every functional the cell is held at r²SCAN's lattice, and the host's sites and the distances between them are r²SCAN's. At each charge r²SCAN relaxed many starts in the small cell (sites, bonds made or broken, spins and random moves), and the best of those in the main cell. HSE06 then relaxed the best few at the charges that might be stable, with further starts where a carrier might settle on one atom. PBE0, whose gap is wider, relaxed HSE06's lowest states again. Charged cells have Kumagai and Oba's correction (Phys. Rev. B 89, 195205), by our own code, with the static permittivity. Band edges are the perfect crystal's in the same functional, a hybrid's from a coarse mesh plus r²SCAN's change to a fine one, and they aren't shifted to the measured gap. As a check of the size, r²SCAN's lowest structures were relaxed again in the large cell. There is no spin–orbit coupling, dispersion term or vibrational energy. Each run's spin is collinear and fixed. Open shells with no net spin were tried only on dangling bonds in a covalent crystal, or where some moments had turned over by themselves. Holes on separate anions were mostly tried only with parallel spins, so their net spin is undecided.", "known_error": "Against 60 measured levels of pairs, most of them in Si and none a deep one in an oxide, this method's HSE06 missed by 0.09 eV on average and by at most 0.42, so close levels or spins may be in the wrong order, and 14 of the 60 came out metastable or at or beyond a band's edge. Against 18 measured binding energies HSE06 missed by 0.21 eV on average and by at most 0.74, nearly always binding too strongly. Other functionals' values weren't checked against measurements. Levels in wide-gap oxides and nitrides are probably less sure, since they move with the share of exact exchange. The large cell moved about 95% of r²SCAN's levels and bindings by 0.09 eV or less, though it tends to move a layered host's further. Searching 61 defects again, with three times the random moves, found a lower state in HSE06 for 5 of them, by 0.2 to 0.5 eV, and at 7 of 183 stable charges.", "definitions": "The two parts are nearest neighbours of their kinds of site, and an interstitial lies beside its partner or on an atom beside it. A binding energy is the separate parts' energy less the pair's, so it's positive where they attract. At a fixed charge the parts share it in the cheapest way that their counted states allow, which may leave a hole (h⁺) or an electron (e⁻) to the crystal. At a given Fermi level each has its own stable charge, and electrons come and go at that level. A neutral defect is the lowest of its neutral state and its charged ones with their carriers given to the crystal, at the band's edge or self-trapped. Each charge has the lowest sites, shape and spin that were found for it, so a level may join states on unlike sites. Levels are thermodynamic. Stable charges, structures and unlabelled values are HSE06's. A level at or just beyond an edge is of a localised state, and may lie inside the real gap, above all where HSE06's is too narrow. Another functional's values are for the same charges, from its own valence band, and may lie outside its own gap. They're left out where no such state was obtained in it, or its lowest isn't counted. A state isn't counted if a carrier has over 30% of its weight spread on the far half of the atoms, so shallow, hydrogen-like levels are missing, and such a donor or acceptor shows as charged across the gap. Nor is one in which the host breaks down at an extreme charge, by joining its anions with more holes than the parts bring or by further atoms leaving their sites, though most that have a milder charge's shape do count, as do most pairs with v_O at +2. Such states weren't searched in full. A state's energy is its cell's less the perfect cell's, with its electrons exchanged at the valence band's top and no reservoir for its atoms. Its nearest atoms are in Å from its middle. An atom's moment is the spin in its share of the cell, which can be a neighbour's dangling bond's. A small v is a vacancy.", "notes_with_values_in_HSE06_unless_they_name_another_method": [], "band_gap_eV": {"HSE06": 2.53, "PBE0": 3.21, "r2SCAN": 1.24}, "binding_energies": {"at_fixed_charge": [{"reaction": "Ag_Zn(0) + Al_Zn(+1) → Ag_Zn–Al_Zn(+1)", "binding_eV": {"HSE06": 0.19, "PBE0": 0.19, "r2SCAN": 0.21, "r2SCAN_in_the_large_cell": 0.19}}, {"reaction": "Ag_Zn(-1) + Al_Zn(+1) → Ag_Zn–Al_Zn(0)", "binding_eV": {"HSE06": 0.61, "PBE0": 0.61, "r2SCAN": 0.59, "r2SCAN_in_the_large_cell": 0.57}}], "by_fermi_level_in_HSE06": [{"fermi_level": "the valence band's top", "reaction": "Ag_Zn(+1) + Al_Zn(+1) + e⁻ → Ag_Zn–Al_Zn(+1)", "binding_eV": {"HSE06": -0.08}}, {"fermi_level": "mid-gap", "reaction": "Ag_Zn(-1) + Al_Zn(+1) → Ag_Zn–Al_Zn(0)", "binding_eV": {"HSE06": 0.61}}, {"fermi_level": "the conduction band's bottom", "reaction": "Ag_Zn(-1) + Al_Zn(+1) → Ag_Zn–Al_Zn(0)", "binding_eV": {"HSE06": 0.61}}], "between_neutral_defects_in_HSE06": {"binding_eV": {"HSE06": 2.01}, "with_their_carriers_in_the_crystal": ["Al_Zn(+1)"]}, "further_apart_in_r2SCAN": {"charge": 0, "about": "Some pairings beyond nearest neighbours, on the nearest pair's kinds of site, each relaxed once at its spin, with no search. A negative energy means that it's bound more strongly.", "pairings": [{"sites_apart_Å": 4.56, "energy_above_the_nearest_pair_eV": {"r2SCAN": 0.23}}, {"sites_apart_Å": 4.56, "energy_above_the_nearest_pair_eV": {"r2SCAN": 0.24}}, {"sites_apart_Å": 4.56, "energy_above_the_nearest_pair_eV": {"r2SCAN": 0.27}}]}}, "stable_charges_in_HSE06": [1, 0], "charge_transition_levels": [{"transition": "(+1/0)", "above_valence_band_eV": {"HSE06": 0.72, "PBE0": 1.08, "r2SCAN": 0.11, "r2SCAN_in_the_large_cell": 0.12}, "below_conduction_band_in_HSE06_eV": 1.81}], "parts_alone": {"Ag_Zn": {"stable_charges_in_HSE06": [1, 0, -1], "charge_transition_levels": [{"transition": "(+1/0)", "above_valence_band_eV": {"HSE06": 0.28, "PBE0": 0.62, "r2SCAN": -0.09, "r2SCAN_in_the_large_cell": -0.07}, "below_conduction_band_in_HSE06_eV": 2.25}, {"transition": "(0/-1)", "above_valence_band_eV": {"HSE06": 1.14, "PBE0": 1.5, "r2SCAN": 0.49, "r2SCAN_in_the_large_cell": 0.5}, "below_conduction_band_in_HSE06_eV": 1.39}]}, "Al_Zn": {"stable_charges_in_HSE06": [1], "charge_transition_levels": []}}, "states": [{"method": "HSE06", "charge": 2, "stable_for_fermi_levels_eV": null, "net_spin_μB": 2, "structure": "One Ag lies on a 4-fold site of Zn, with 4 O at 2.06 to 2.17 Å. One Al lies on a 4-fold site of Zn, with 4 O at 1.76 to 1.79 Å. Those two atoms are 3.33 Å apart. Its largest moments, in μB, are 0.59 on Ag, 0.42 on O, 0.41 on O and 0.32 on O.", "energy_eV": {"HSE06": -1494.988}, "of_which_Kumagai_Oba_correction_eV": 0.842}, {"method": "HSE06", "charge": 1, "stable_for_fermi_levels_eV": [0.0, 0.72], "net_spin_μB": 1, "structure": "One Ag lies on a 4-fold site of Zn, with 4 O at 2.10 to 2.40 Å. One Al lies on a 4-fold site of Zn, with 4 O at 1.75 to 1.80 Å. Those two atoms are 3.46 Å apart. Its largest moments, in μB, are 0.42 on Ag, 0.27 on O, 0.14 on O and 0.10 on O.", "energy_eV": {"HSE06": -1495.122}, "of_which_Kumagai_Oba_correction_eV": 0.246, "nearest_atoms": ["Ag -1.73 -0.01 0.07", "Al 1.73 0.01 -0.07", "O 0.37 -0.91 -0.69", "O 3.22 -0.81 -0.63", "O 1.69 1.71 -0.63", "O 1.72 0.03 1.73", "O -3.34 -0.98 -0.86", "O -1.57 1.95 -0.71", "O -1.47 0.08 2.18"], "next_state_found": {"method": "HSE06", "higher_by_eV": {"HSE06": 0.03}, "net_spin_μB": 1, "structure": "One Al lies on a 4-fold site of Zn, with 4 O at 1.76 to 1.79 Å. One Ag lies on a 4-fold site of Zn, with 4 O at 2.10 to 2.39 Å. Those two atoms are 3.36 Å apart. Its largest moments, in μB, are 0.43 on Ag, 0.25 on O, 0.13 on O and 0.12 on O."}}, {"method": "HSE06", "charge": 0, "stable_for_fermi_levels_eV": [0.72, 2.53], "net_spin_μB": 0, "structure": "One Ag lies on a 4-fold site of Zn, with 4 O at 2.24 to 2.37 Å. One Al lies on a 4-fold site of Zn, with 4 O at 1.74 to 1.80 Å. Those two atoms are 3.36 Å apart.", "energy_eV": {"HSE06": -1494.403}, "of_which_Kumagai_Oba_correction_eV": 0, "nearest_atoms": ["Ag -1.68 -0.02 0.04", "Al 1.68 0.02 -0.04", "O 0.38 -0.94 -0.69", "O 3.17 -0.80 -0.59", "O 1.65 1.72 -0.60", "O 1.65 0.03 1.76", "O -3.48 -1.06 -0.78", "O -1.59 0.04 2.31", "O -1.59 2.13 -0.74"], "next_state_found": {"method": "HSE06", "higher_by_eV": {"HSE06": 0.06}, "net_spin_μB": 0, "structure": "One Ag lies on a 4-fold site of Zn, with 4 O at 2.24 to 2.35 Å. One Al lies on a 4-fold site of Zn, with 4 O at 1.75 to 1.80 Å. Those two atoms are 3.33 Å apart."}}], "search": {"charges_tried": [-2, -1, 0, 1, 2, 3], "r2SCAN_relaxations_in_the_small_cell": 315, "r2SCAN_relaxations_in_the_main_cell": 18, "HSE06_relaxations": 13}, "host_crystal": {"lattice": "relaxed in r²SCAN", "primitive_cell_Å": ["3.2351 0.0000 0.0000", "-1.6176 2.8017 0.0000", "0.0000 0.0000 5.2112"], "atoms_Å": ["Zn 0.0000 1.8678 5.2096", "Zn 1.6176 0.9339 2.6040", "O 0.0000 1.8678 1.9767", "O 1.6176 0.9339 4.5823"], "static_permittivity_in_r2SCAN_xx_yy_zz": [8.8, 8.8, 9.7], "supercells": {"small": {"atoms": 72, "nearest_image_Å": 10}, "main": {"atoms": 140, "nearest_image_Å": 12.4, "matrix": [[2, 4, -1], [1, -3, -1], [-4, -3, -1]], "k_point": [0.23, -0.23, 0.25]}, "large": {"atoms": 280, "nearest_image_Å": 16}}}, "run_times": ["search of many r²SCAN relaxations, four at a time, in the small cell, 9 runs (72 atoms): 296 to 1,125 s each on 16 vCPUs (AMD EPYC).", "r²SCAN relaxation, in the main cell, 23 runs: 40 to 221 s each on 8 vCPUs (AMD EPYC).", "HSE06 band edges, in the primitive cell (4 atoms): 8 s on 32 vCPUs (AMD EPYC).", "r²SCAN band edges, in the primitive cell, 2 runs (4 atoms): 5 to 10 s each on 32 vCPUs (AMD EPYC).", "HSE06 relaxation, in the main cell, 14 runs: 5 to 21 s each on one H100.", "r²SCAN relaxation, in the large cell: 57 s on 32 vCPUs (AMD EPYC).", "r²SCAN relaxation, in the large cell, 3 runs: 6 to 11 s each on one H100.", "PBE0 relaxation, in the main cell, 4 runs: 5 to 10 s each on one H100.", "PBE0 band edges, in the primitive cell (4 atoms): 7 s on 32 vCPUs (AMD EPYC)."]}